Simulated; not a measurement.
{"formula": "Ba4Bi3O11", "space_group": "Amm2", "property": "electric field gradients and quadrupole couplings", "method": {"name": "r²SCAN", "program": "dft", "known_error": "In our tests on 74 crystals, 83 quadrupole couplings of various elements lay typically 10% from the measured ones, and within 25% four times in five, though small ones can be far off."}, "notes": ["The gradients are for atoms at rest. Vzz is the tensor's principal value of largest size. A coupling is the size of eQVzz/h, for the isotope's tabulated quadrupole moment Q (Stone, IAEA, INDC(NDS)-0833, 2021, and for Bi arXiv:2503.19488). A site's number counts its element's sites in the structure's order. The gradients are calculated with harder PAW data than usual, which can change the gradients at elements other than Bi by about a tenth.", "Spin–orbit coupling is left out, which can move the gradients at and beside Bi. In our tests it moved some heavy elements' by next to nothing, and Bi's in Bi₂Se₃ by over half."], "caution": "The crystal's structure or ground state is in some doubt; see the notes after the results.", "structure": {"cell": {"a": 8.811, "b": 8.652, "c": 8.662}, "sites": [["Ba", "8f", 0.2441, 0.2302, 0], ["Bi", "2a", 0, 0, 0.2472], ["Bi", "2a", 0, 0, 0.7379], ["Bi", "2b", 0.5, 0, 0.733], ["O", "2a", 0, 0, 0.4919], ["O", "2a", 0, 0, 0.9896], ["O", "2b", 0.5, 0, 0.9631], ["O", "4c", 0.2299, 0, 0.2367], ["O", "4c", 0.2508, 0, 0.7401], ["O", "4d", 0, 0.2494, 0.7357], ["O", "4e", 0.5, 0.1979, 0.6152]], "relaxed_in": "r²SCAN", "starting_structure": "a calculated one from the Materials Project"}, "values": {"sites": {"Ba": {"Vzz_1e21_V_per_m2": -11.2, "asymmetry": 0.39, "isotope": "137Ba", "quadrupole_coupling_size_MHz": 64.0, "highest_NQR_line_MHz": 32.8}, "Bi1": {"Vzz_1e21_V_per_m2": -61.0, "asymmetry": 0.02, "Vzz_axis": "along a (towards a neighbouring O)", "isotope": "209Bi", "quadrupole_coupling_size_MHz": 623, "highest_NQR_line_MHz": 104}, "Bi2": {"Vzz_1e21_V_per_m2": 7.94, "asymmetry": 0.13, "Vzz_axis": "along a (towards a neighbouring O)", "isotope": "209Bi", "quadrupole_coupling_size_MHz": 81.0, "highest_NQR_line_MHz": 13.5}, "Bi3": {"Vzz_1e21_V_per_m2": 50.7, "asymmetry": 0.22, "Vzz_axis": "along a (towards a neighbouring O)", "isotope": "209Bi", "quadrupole_coupling_size_MHz": 517, "highest_NQR_line_MHz": 85.9}, "O1": {"Vzz_1e21_V_per_m2": 12.8, "asymmetry": 0.08, "isotope": "17O", "quadrupole_coupling_size_MHz": 7.94, "highest_NQR_line_MHz": 2.38}, "O2": {"Vzz_1e21_V_per_m2": 12.0, "asymmetry": 0.0, "isotope": "17O", "quadrupole_coupling_size_MHz": 7.44, "highest_NQR_line_MHz": 2.23}, "O3": {"Vzz_1e21_V_per_m2": 15.2, "asymmetry": 0.11, "isotope": "17O", "quadrupole_coupling_size_MHz": 9.42, "highest_NQR_line_MHz": 2.82}, "O4": {"Vzz_1e21_V_per_m2": 13.5, "asymmetry": 0.01, "isotope": "17O", "quadrupole_coupling_size_MHz": 8.36, "highest_NQR_line_MHz": 2.51}, "O5": {"Vzz_1e21_V_per_m2": 11.7, "asymmetry": 0.02, "isotope": "17O", "quadrupole_coupling_size_MHz": 7.22, "highest_NQR_line_MHz": 2.17}, "O6": {"Vzz_1e21_V_per_m2": 12.3, "asymmetry": 0.05, "isotope": "17O", "quadrupole_coupling_size_MHz": 7.63, "highest_NQR_line_MHz": 2.29}, "O7": {"Vzz_1e21_V_per_m2": 13.4, "asymmetry": 0.2, "isotope": "17O", "quadrupole_coupling_size_MHz": 8.32, "highest_NQR_line_MHz": 2.48}}}, "ground_state": {"method": "r²SCAN", "program": "dft", "energy_above_hull_meV_per_atom": 78, "magnetic_order": "none"}, "notes_on_the_results": {"notes": ["By Löwdin's projections, Bi1's p orbital along the axis of Vzz holds 0.58 electrons, and the two across it 0.57 each on average; Bi2's p orbital along the axis of Vzz holds 0.55 electrons, and the two across it 0.55 each on average; Bi3's p orbital along the axis of Vzz holds 0.57 electrons, and the two across it 0.60 each on average. These counts move charge from anions to cations, so they compare only between sites with like neighbours, and to about 0.03 electron. In our tests an imbalance of under 0.2 electron followed the gradient poorly.", "At Ba, O1, O2, O3, O4, O5, O6 and O7, a coarser mesh of k-points may change the gradient by up to a quarter, or by 0.04 × 10²¹ V/m² where it is small.", "The remaining notes are on the crystal's structure and ground state.", "By the formula's charges, its Bi has a partly filled s shell, so in the real crystal those ions may split into two valences and open a gap. In our tests BaBiO₃, SrBiO₃ and BiO₂ were metals with one Bi site, but had gaps in lower forms with two."]}, "run_times": {"this_property": ["r²SCAN single point with electric field gradients, 2 runs (18 atoms, 800 eV cutoff): 51 s (256 k-points) and 81 s (576 k-points) on 16 vCPUs (AMD EPYC).", "r²SCAN single point (18 atoms, 256 k-points): 21 s on 16 vCPUs (AMD EPYC).", "Together these used 41 vCPU-minutes."]}}